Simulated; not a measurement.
{"formula": "CsK2CeF6", "space_group": "R3", "property": "orbital make-up of the electronic states", "method": {"name": "r²SCAN+U (U = 1 eV on Ce), with Löwdin's projections of the states", "program": "dft", "known_error": "We haven't tested it with a U on an f shell, and without a U another choice of orbitals often changes a share by 10 to 60% of itself, and typically moves a centre by 0.1 eV, or by 0.3 for an early metal's d and 0.7 for a metal's p."}, "notes": ["The DFT code projects the states on free atoms' orbitals, made orthogonal by Löwdin's method, and our own script averages over energy, so counts and shares are approximate.", "A shell's centre is the mean energy of the middle 80% of its filled states, over all its element's atoms, and its marks are the means around their 10% and 90% points. Its count includes its share of the bonds, so a formally empty shell has one too.", "What a shell has below the lowest energy that is counted, as in the 2s bands of N, O and F, is left out, so its count can be short.", "Energies are from the valence-band top, and states are counted down to −12 eV, or −17 for Cs 5p and K 3p. A shell may have gaps between its marks, so its centre is a mean and needn't be a level. Weight in a distant band can pull a mark far out, and the centre too.", "The U lowers the filled states of the shell that it acts on and raises the empty ones, so these figures depend on its size.", "The shares of the highest filled and the lowest empty state are means over any states that are degenerate with them. Those within 0.3 eV can differ, since a flatter band nearby can outweigh that state.", "The rest of the states lies in shells that aren't named, such as most elements' outer s, or in no orbital, as between the atoms. At the lowest empty state it is so large that the named shells are a poor description. Most metals' empty p shells aren't projected on, so their neighbours' counts and shares take in part of that weight.", "The empty d shell of Cs isn't projected on, so the other atoms' shares take in part of that weight.", "The d shell of Ce is wide enough to take in part of the neighbours' states, so its weight in the filled states can be too high.", "These states are calculated without spin–orbit coupling, which would split Ce 4f and Cs 5p.", "The remaining notes are on the crystal's structure and ground state.", "In our tests on UO₂, CeO₂ and CeF₃, the gap in r²SCAN+U was about 1 to 3 eV too narrow (against the measured gaps in Chen and Kaltsoyannis, J. Phys. Chem. C 126, 11426, 2022; Lukens et al., Chemical Science, 2023; and Itoh et al., Journal of Luminescence, 2009).", "r²SCAN+U can choose the wrong magnetic order, or give one to a crystal that really has none."], "caution": "The crystal's structure or ground state is in some doubt; see the notes after the results.", "structure": {"cell": {"a": 6.697, "c": 17.315}, "sites": [["Cs", "3a", 0, 0, 0], ["K", "3a", 0, 0, 0.2175], ["K", "3a", 0, 0, 0.7292], ["Ce", "3a", 0, 0, 0.5177], ["F", "9b", 0.0347, 0.6877, 0.1252], ["F", "9b", 0.0979, 0.3948, 0.2738]], "relaxed_in": "r²SCAN+U (U = 1 eV on Ce)", "starting_structure": "a calculated one from the Alexandria database"}, "values": {"filled_shells": {"Cs 5p": {"electrons_per_atom": 5.9, "centre_eV": -9.02, "lower_mark_eV": -9.1, "upper_mark_eV": -8.2}, "K 3p": {"electrons_per_atom": 6.0, "centre_eV": -13.97, "lower_mark_eV": -14.1, "upper_mark_eV": -13.8}, "Ce 5d": {"electrons_per_atom": 1.0, "centre_eV": -5.73, "lower_mark_eV": -6.0, "upper_mark_eV": -5.4}, "Ce 4f": {"electrons_per_atom": 1.2, "centre_eV": -0.45, "lower_mark_eV": -4.9, "upper_mark_eV": 0.0}, "F 2p": {"electrons_per_atom": 5.6, "centre_eV": -5.16, "lower_mark_eV": -5.8, "upper_mark_eV": -4.7}}, "shares_within_0.3_eV_of_the_valence_band_top_percent": {"Ce 4f": 100}, "shares_within_0.3_eV_of_the_conduction_band_bottom_percent": {"Ce 4f": 94, "F 2p": 2, "the rest": 3}, "shares_of_the_highest_filled_state_percent": {"Ce 4f": 100}, "shares_of_the_lowest_empty_state_percent": {"Ce 4f": 36, "F 2p": 1, "the rest": 63}, "other_spins_edge_below_the_valence_band_top_eV": 4.58, "other_spins_edge_above_the_conduction_band_bottom_eV": 0.11, "top_and_bottom_have_opposite_spins": false}, "ground_state": {"method": "r²SCAN+U", "program": "dft", "energy_above_hull_meV_per_atom": 46, "magnetic_order": "ferromagnetic", "kind_of_order_is_decided_in_this_method": false}, "notes_on_the_results": {"notes": ["The highest energy at which Cs 5p holds most of the states is −8.99 eV, and the next band begins 2.95 eV above that. The highest energy at which K 3p holds most of the states is −13.84 eV, and the next band begins 4.75 eV above that.", "The remaining notes are on the crystal's structure and ground state.", "The magnetic order is undecided, since the lowest states are too close to rank with confidence.", "The electrons with a U may settle in several states, and this is the lowest that a search found in this cell."]}, "run_times": {"this_property": ["r²SCAN+U single point with density of states (10 atoms, 5×5×5 k-mesh, 10×10×10 k-mesh for the density of states, spin-polarised): 86 s on 16 vCPUs (Intel Xeon)."]}}